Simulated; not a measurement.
{"formula": "RbSc(SeO3)2", "space_group": "P6_3mc", "property": "the band gap in LAK, TASK, mTASK or HLE17, semilocal stand-ins for a hybrid", "method": {"name": "a meta-GGA made for gaps, starting from the crystal as relaxed in r²SCAN", "program": "VASP 6.6.1", "settings": {"functional": "LAK"}, "run_in": "LAK", "in_general": "Each meta-GGA is self-consistent on the ground state's structure and magnetic order, without spin–orbit coupling. Against measured gaps, our mean signed errors for s–p semiconductors and for insulators over 4.5 eV were: TASK +0.1 and −0.5 eV, mTASK +0.4 and +0.5, LAK −0.2 and −2.4, HLE17 −0.3 and −1.7, and r²SCAN −0.6 and −2.5. All were low for oxides with empty d shells, and TASK averaged −0.7 in oxides and fluorides. VASP gives the levels, and our own scripts find the band edges. Any check in GPAW calls Libxc through a wrapper of our own for LAK and HLE17, and makes some of its PAW files afresh."}, "structure": {"cell": {"a": 5.622, "c": 12.263}, "sites": [["Rb", "2b", "1/3", "2/3", 0], ["Sc", "2b", "1/3", "2/3", 0.3092], ["Se", "2a", 0, 0, 0.3441], ["Se", "2b", "1/3", "2/3", 0.6527], ["O", "6c", 0.1559, 0.8441, 0.4084], ["O", "6c", 0.4904, 0.5096, 0.7119]], "relaxed_in": "r²SCAN", "starting_structure": "a measured one from the Crystallography Open Database"}, "values": {"band_gap_in_LAK_in_eV": 4.81, "excess_of_the_least_direct_gap_over_the_band_gap_in_LAK_in_eV": 0}, "notes_on_the_results": {"notes": ["Band gap in LAK, by VASP, on the structure that r²SCAN gave: 4.81 eV, direct, at Γ.", "Band gap in r²SCAN itself, by our DFT code in the ground state: 4.72 eV, indirect, from a point near k = (0.12, 0, 0) to Γ. Here k is in the reciprocal axes of the conventional cell."]}, "run_times": {"this_calculation": ["VASP, LAK ground state and band-edge search (20 atoms, 32 k-points): 5.5 min on 16 vCPUs (Intel Xeon)."]}}